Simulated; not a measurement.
{"formula": "Ca2SiO4", "space_group": "P2_1/c", "property": "point defect", "of": {"defect": "Al on Si's site"}, "method": {"name": "r²SCAN supercell at one k-point, searched from several starting structures in PBEsol, corrected for its size, and set against HSE06's band edges", "program": "VASP 6.6.1, with our DFT code for the band edges and the permittivity, and pydefect 0.10.1 for the correction", "known_error": "Twenty-four acceptors' levels were 0.26 eV from measured ones on average, and mostly too deep; formation energies were 0.5 eV off for Schottky and Frenkel pairs, nearly all in halides, and a like calculation of neutral oxygen vacancies was 0.8 eV off."}, "notes": ["Charges from +1 to −1 were calculated, in a supercell of 112 atoms whose images lie 11.5 Å apart. There, at one mean-value k-point, away from Γ, VASP relaxed seven defect structures with PBEsol, and then, with r²SCAN, the best at each charge that the defect held. A relaxation stops, often at its first step in the second functional, once it is predicted to gain under 4 meV more in the first or 8 meV in the second, and that gain is counted. One that runs out of steps may have up to 50 meV left. The size correction (after Kumagai and Oba) uses a static permittivity of 11.0 to 13.6 by axis.", "The remaining notes are on the crystal's structure and ground state.", "A real form can lie above another if it is made at high pressure or temperature. DFT can also misrank two forms, as r²SCAN puts rutile above anatase, and hcp Co above bcc.", "The gap in r²SCAN is typically 20 to 30% too narrow, by our tests."], "caution": "Some of these results are doubtful; see the notes after them.", "structure": {"cell": {"a": 5.505, "b": 6.738, "c": 10.387, "beta": 117.03}, "sites": [["Ca", "4e", 0.017, 0.0023, 0.2985], ["Ca", "4e", 0.2952, 0.6562, 0.5688], ["Si", "4e", 0.3494, 0.2184, 0.5817], ["O", "4e", 0.1499, 0.1679, 0.1375], ["O", "4e", 0.2752, 0.1704, 0.9271], ["O", "4e", 0.2755, 0.5138, 0.0583], ["O", "4e", 0.3287, 0.7501, 0.3066]], "relaxed_in": "r²SCAN", "starting_structure": "a measured one from the Crystallography Open Database"}, "values": {"host_band_gap_eV": 6.64, "stable_charges": [0, -1], "transition_levels": [{"charges": "0/-1", "above_valence_band_eV": 1.46, "below_conduction_band_eV": 5.19}], "formation_energy_with_fermi_level_at_valence_band_top_eV": {"+1": 1.53, "0": 1.45, "-1": 2.9}, "formation_energy_with_fermi_level_in_mid_gap_eV": -0.42, "growth_for_these_energies": {"favours_the_defect": "most", "chemical_potentials_from_elements_at_0_K_eV": {"Al": -6.8, "Si": -8.12}, "in_equilibrium_with": ["O₂ gas at 1000 K and 1 bar", "solid CaO from the Materials Project", "solid Ca₂Al₂O₅ from the Materials Project"]}, "unpaired_electrons": {"0": 1, "-1": 0}, "capture_of_a_carrier": {"charge_before": 0, "captures": "electron", "zero_phonon_line_eV": 5.19, "relaxation_energy_eV": 1.55, "mean_phonon_energy_meV": 67, "huang_rhys_factor": 23.3, "classical_barrier_to_nonradiative_capture_eV": 2.13, "emission_peak_if_radiative_eV": 3.63, "emission_width_at_300_K_eV": 0.82}}, "ground_state": {"method": "r²SCAN", "program": "our DFT code", "energy_above_hull_meV_per_atom": 14, "magnetic_order": "none"}, "notes_on_the_results": {"notes": ["Aligned by the mean electrostatic potential, HSE06's valence-band top lies 0.80 eV below r²SCAN's, and its conduction-band bottom 0.20 eV above r²SCAN's, whose gap is 5.64 eV with the supercell's settings. Unless it is said below, a deep level stays put while those edges move, so its depth changes by that edge's shift.", "No positive state was found to be stable in the gap (though the crossing (+1/0) lies only 0.09 eV inside the valence band).", "At a charge of −1, it has 4 O at 1.71 to 1.76 Å, where Si had 4 O at 1.61 to 1.65 Å. At a charge of 0, with one unpaired electron and 88% of the atoms' spin on two O, it has 4 O at 1.73 to 1.78 Å, where Si had 4 O at 1.61 to 1.65 Å.", "At a charge of +1 it or the atoms near it can rearrange, but the best such structure that was found misses being stable by 0.09 eV where it comes nearest: it has 4 O at 1.68 to 1.80 Å, where Si had 4 O at 1.61 to 1.65 Å, and lies 0.3 Å off the site, and 2 O atoms have moved 0.7 Å off their sites.", "At a charge of 0 the defect can capture an electron from the conduction-band bottom, which frees 5.19 eV. The atoms then move, by 2.6 amu^½ Å in mass-weighted distance, and give 1.55 eV to phonons, so the emission peaks at 3.63 eV. Of that relaxation, 0.40 eV is the correction for the cell's size, mostly for the ions' polarisation beyond it. The motion and its forces are only those within the cell. By the forces that set off that motion, the phonons' mean energy is 67 meV, and so the Huang–Rhys factor is 23. That makes the band 0.76 eV wide at half its height in the cold, and 0.82 eV at 300 K. The two states' parabolas cross 2.1 eV up, which is the classical barrier to capture without light. Any error in HSE06's gap passes into these energies. Stiff modes rule the phonons' mean energy, so the Huang–Rhys factor is a lower bound. The electron is taken from its band's edge, though by this method it first traps itself in this crystal, by 0.65 eV, which would lower the zero-phonon line by as much. In our tests in GaN, this method's emission peaks were 0.15 to 0.9 eV too low.", "O₂ is taken as no richer than at 1000 K and 1 bar, and all else is at 0 K. With the Fermi level less than 3.74 eV below the conduction-band bottom its energy is below zero, so it would form until it had pushed the Fermi level back.", "Only the nearest neighbours are listed, so longer bonds may be left out. HSE06 often makes so wide a gap too narrow, by a few tenths of an eV or, in the widest, by over 2 eV, so levels may lie further from one edge or both than is given, and one just inside the true gap may be missed. The edges' error also passes into the formation energies of charged states, and of those with a shallow or localised carrier.", "The remaining notes are on the crystal's structure and ground state.", "The crystal lies 14 meV per atom above another structure of this formula, a measured one (COD 9014595) in space group Pnma."]}, "run_times": {"this_property": ["Our DFT code, r²SCAN single point (28 atoms, 30 k-points): 12 s on 4 vCPUs (AMD EPYC).", "Our DFT code, HSE06 single point (28 atoms, 18 k-points): 55 s on 16 vCPUs (AMD EPYC).", "Our DFT code, r²SCAN single point with band energies (28 atoms, 72 k-points, bands at 4 k-points): 8 s on 16 vCPUs (AMD EPYC).", "Our DFT code, r²SCAN DFPT Γ-point phonons, permittivity and Born charges with their ground state (28 atoms, 30 k-points, further k-points of its own for the field's response): 61 s on 16 vCPUs (AMD EPYC).", "pydefect, finite-size charge corrections, 8 runs: 2 to 3 s each on 4 vCPUs (AMD EPYC), summing to 19 s.", "Its runs, timed or not, include those on the perfect crystal, and any on an element, but not those behind its hull of competing phases."]}}